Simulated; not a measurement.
{"formula": "NiCo2O6", "space_group": "C2/m", "property": "altermagnetism and spin splitting", "method": {"name": "r²SCAN+U+rVV10 (U = 2.4 eV on Ni and 2.3 eV on Co)", "program": "dft", "known_error": "Its classing of a given order agreed with a second analysis for all 137 antiferromagnets in our tests, so it is as sure as the calculated order and structure."}, "notes": ["These values belong to the calculated collinear order, which may well not be the real one, and another order would have others.", "The remaining notes are on the crystal's structure and ground state.", "In our tests on oxides, the gap in r²SCAN with a U missed measured ones by 0.5 eV on average, and was about as often too wide as too narrow.", "r²SCAN+U+rVV10 can choose the wrong magnetic order, or give one to a crystal that really has none."], "structure": {"cell": {"a": 11.899, "b": 2.794, "c": 5.43, "beta": 100.81}, "sites": [["Ni", "2a", 0, 0, 0], ["Co", "4i", 0.3338, 0, 0.6668], ["O", "4i", 0.1575, 0, 0.1032], ["O", "4i", 0.1748, 0, 0.5633], ["O", "4i", 0.4928, 0, 0.7712]], "relaxed_in": "r²SCAN+U+rVV10 (U = 2.4 eV on Ni and 2.3 eV on Co)", "starting_structure": "a calculated one from the Materials Project"}, "values": {"is_altermagnet": false, "largest_spin_moment_within_a_sphere_μB": 1.03}, "ground_state": {"method": "r²SCAN+U+rVV10", "program": "dft", "energy_above_hull_meV_per_atom": 185, "magnetic_order": "antiferromagnetic"}, "notes_on_the_results": {"notes": ["In the calculated order, spins are opposed in 3/4 of the Co–Co pairs at 2.80 Å. The real crystal's pattern can be another.", "It isn't an altermagnet, since a translation takes one spin's atoms to the other's, which makes the two spins' bands the same at every k-point. None of the orders that were searched is one."]}}